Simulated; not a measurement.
{"formula": "AgCuCdSiTe4", "space_group": "I-4", "property": "point defect", "of": {"defect": "Te vacancy"}, "method": {"name": "DD-RSH-CAM supercell at one k-point, with the atoms held where r²SCAN+rVV10 left them after a search in PBEsol, and corrected for its size", "program": "VASP 6.6.1, with our DFT code for the band gap and the permittivities, and pydefect 0.10.1 for the correction", "known_error": "Seven anion vacancies' levels were 0.2 eV from measured ones on average."}, "notes": ["Charges from +2 to −2 were calculated, in a supercell of 48 atoms whose images lie 11.5 Å apart. There, at one mean-value k-point, away from Γ, VASP relaxed 16 defect structures with PBEsol, and then, with r²SCAN+rVV10, the best at each charge that the defect held. A relaxation stops, often at its first step in the second functional, once it is predicted to gain under 4 meV more in the first or 8 meV in the second, and that gain is counted. One that runs out of steps may have up to 50 meV left. The size correction (after Kumagai and Oba) uses a static permittivity of 11.9 to 12.7 by axis.", "The remaining notes are on the crystal's structure and ground state.", "r²SCAN+rVV10 puts Cu's and Ag's filled d levels too high, so such a compound's gap is typically 0.6 to 1.1 eV too narrow, and can close.", "With spin–orbit coupling a gap in r²SCAN+rVV10 is usually too narrow, so it needn't be nearer the real one than the gap without."], "caution": "Some of these results are doubtful; see the notes after them.", "values": {"host_band_gap_eV": 1.38, "stable_charges": [2, 0, -2], "further_charges_may_be_stable": true, "transition_levels": [{"charges": "+2/0", "above_valence_band_eV": 0.07, "below_conduction_band_eV": 1.31}, {"charges": "0/-2", "above_valence_band_eV": 1.31, "below_conduction_band_eV": 0.08}]}, "structure": {"cell": {"a": 6.231, "c": 12.021}, "sites": [["Ag", "2a", 0, 0, 0], ["Cu", "2b", 0, 0, 0.5], ["Cd", "2c", 0, 0.5, 0.25], ["Si", "2d", 0, 0.5, 0.75], ["Te", "8g", 0.2151, 0.2581, 0.6214]], "relaxed_in": "r²SCAN+rVV10", "starting_structure": "a calculated one from the Open Quantum Materials Database"}, "ground_state": {"method": "r²SCAN+rVV10", "program": "our DFT code", "energy_above_hull_meV_per_atom": 12, "magnetic_order": "none"}, "notes_on_the_results": {"notes": ["VASP then ran DD-RSH-CAM on five of the defect's structures and on the perfect cell, with the atoms held. Those are the states that were stable in r²SCAN or might become so, and the hybrid hasn't tested any other charge. The valence-band top is the perfect cell's highest level, moved by r²SCAN's step from its k-point to the true top, and the gap of 1.4 eV is DD-RSH-CAM's by our DFT code. These values leave out spin–orbit coupling, which narrows the ground state's gap by 0.18 eV. DD-RSH-CAM's share of exact exchange falls from 100% at short range to 10% at long range, which is the inverse of the crystal's electronic permittivity, and is half way between at 0.4 Å. In our tests DD-RSH-CAM gives Cu₂O its measured gap, but makes those of CuCl, CuBr and CuI 0.5 to 0.8 eV too wide.", "As the Fermi level rises through the gap, the defect's charge goes from +2 to 0, then −2. (+2/0) lies 0.07 eV above the valence-band top and 1.31 eV below the conduction-band bottom. It takes more than one electron at once, but there the charge +1 lies 0.06 eV higher, so near that a negative U isn't shown. (0/−2) lies 1.31 eV above the valence-band top and 0.08 eV below the conduction-band bottom. It takes more than one electron at once, but there the charge −1 lies 0.05 eV higher, so near that a negative U isn't shown.", "Counting from the valence-band top, the study from r²SCAN+rVV10's energies, in HSE06's gap of 1.2 eV, has (0/−1) at 0.91 eV; (−1/−2) at 1.07 eV. That puts (0/−1) 0.25 eV and (−1/−2) 0.09 eV below HSE06's conduction-band bottom.", "At a charge of +2, its nearest Si (at first 2.54 Å away) moves about 0.2 Å outwards, its nearest Cu (at first 2.55 Å away) moves about 0.55 Å outwards, its nearest Ag (at first 2.75 Å away) moves about 0.55 Å outwards, and its nearest Cd (at first 2.85 Å away) moves about 0.75 Å outwards. At a charge of 0, one Ag atom nearby moves 1.5 Å towards the site, and then has 1 Si at 2.56 Å, 1 Cd at 2.92 Å and 1 Te at 3.07 Å. At a charge of −2, one Ag atom nearby moves 2.5 Å, into the empty site, and then has 1 Si at 2.40 Å, 1 Cu at 2.61 Å and 1 Cd at 2.66 Å.", "That near the valence-band top, and at so high a charge, (+2/0) may not lie in the gap at all, given the error of the correction for the cell's size. That near the conduction-band bottom, and at so high a charge, (0/−2) may not lie in the gap at all, given the error of the correction for the cell's size.", "At a charge of −2 it has in effect become Ag on Te's site beside a vacancy of Ag. No barrier to that change was calculated, so a plain vacancy may persist, with other levels. Only the nearest neighbours are listed, so longer bonds may be left out."]}, "run_times": {"this_property": ["Our DFT code, r²SCAN DFPT permittivity and Born charges with their ground state (8 atoms, 200 k-points, further k-points of its own for the field's response): 80 s on 16 vCPUs (AMD EPYC).", "Our DFT code, RPA@r²SCAN dielectric matrix at one q-point with its ground state (8 atoms, 4 k-points, 973 empty bands, 150 eV screening cutoff): 29 s on 16 vCPUs (AMD EPYC).", "Our DFT code, DD-RSH-CAM single point (8 atoms, 75 k-points): 91 s on 16 vCPUs (AMD EPYC).", "Our DFT code, DD-RSH-CAM's screened stand-in single point with band energies (8 atoms, 75 k-points, bands at 1 k-point): 1.9 min on 16 vCPUs (AMD EPYC).", "Our DFT code, r²SCAN single point, 2 runs (8 atoms): 13 s (36 k-points) and 16 s (200 k-points) on 4 vCPUs.", "Our DFT code, r²SCAN single point with band energies, 3 runs (8 atoms): from 21 s (5×5×5 k-mesh, bands at 3 k-points) to 62 s (5×5×5 k-mesh, bands at 87 k-points) on 4 vCPUs (Intel Xeon), summing to 1.8 min.", "Our DFT code, HSE06 single point with band energies (8 atoms, 75 k-points, bands at 1 k-point): 65 s on 16 vCPUs (AMD EPYC).", "Our DFT code, HSE06 single point (8 atoms, 75 k-points): 52 s on 16 vCPUs (AMD EPYC).", "Our DFT code, r²SCAN DFPT Γ-point phonons, permittivity and Born charges with their ground state (8 atoms, 200 k-points, further k-points of its own for the field's response): 1.9 min on 16 vCPUs (AMD EPYC).", "pydefect, finite-size charge corrections, 20 runs: 2 to 3 s each on 4 vCPUs (AMD EPYC), summing to 48 s.", "Its runs, timed or not, include those on the perfect crystal, and the semilocal search for the defect's structures."]}}